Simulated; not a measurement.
{"formula": "Rb2Pa(PO4)2", "space_group": "P-3", "property": "relaxed structure and formation energy", "method": {"name": "r²SCAN", "program": "dft", "known_error": "On compounds of Pa to Cm in our tests, with or without rVV10, it missed over 50 measured formation enthalpies by 0.07 to 0.08 eV per atom and 147 volumes by 2.2% on average. Its competing phases and elements may have used any of our builds. Put on one zero, their energies agreed within 0.13 meV per atom in nine of ten, but about one magnetic run in fifty ended in another state."}, "notes": ["A learned potential took the relaxation's first steps, and DFT finished it. No distortion of lower symmetry was looked for, except any that an order of spins or orbitals brings, so the crystal may be unstable against one.", "The values with spin–orbit coupling rest on a further run, with no atom moved and the spins started along c. All the others leave it out. With Pa to Cm we haven't tested the coupling's effect on the formation energy against measurement, and it can differ much between functionals and between programs.", "The hull is built from a list of measured and predicted phases of these elements, in the same method. Most of those were relaxed by a learned potential and then loosely by DFT, which in a few left the potential's cell as it was.", "In our tests the cohesive energies of Th to Cm missed by up to 1 eV per atom.", "A label such as O1 counts that element's sites, in the structure's order.", "The formation energy is relative to bcc Rb, tetragonal Pa, black P (measured enthalpies usually start from red P or else from white P, which lies higher) and O₂ molecules.", "Our list of phases has no other structure of this formula, so none was compared.", "Few compounds of Pa have been made, so a missing competing phase is likelier than usual.", "A partly filled 5f shell has several states in r²SCAN, and a calculation can end in one that is up to 0.1 eV per atom above the lowest, with another gap and another ranking of the magnetic orders.", "The moments on protactinium are the spins alone, without the orbital moment, which opposes the spin and is usually as large or larger. The real moments on protactinium, and their order, may be quite different, or they may vanish.", "Protactinium has no stable isotope, so this crystal is radioactive.", "With spin–orbit coupling a gap in r²SCAN is usually too narrow, so it needn't be nearer the real one than the gap without.", "r²SCAN can choose the wrong magnetic order, or give one to a crystal that really has none."], "caution": "Some of these results are doubtful; see the notes after them.", "structure": {"cell": {"a": 5.409, "c": 9.566}, "sites": [["Rb", "2d", "1/3", "2/3", 0.352], ["Pa", "1a", 0, 0, 0], ["P", "2d", "1/3", "2/3", 0.8014], ["O", "2d", "1/3", "2/3", 0.6434], ["O", "6g", 0.0955, 0.3756, 0.8588]], "relaxed_in": "r²SCAN", "before_relaxation": {"source": "a guess, made by putting other elements into another crystal's structure, and relaxing or resizing it with learned potentials", "space_group": "P-3", "cell": {"a": 5.484, "c": 9.656}, "sites": [["Rb", "2d", "1/3", "2/3", 0.3499], ["Pa", "1a", 0, 0, 0], ["P", "2d", "1/3", "2/3", 0.8022], ["O", "2d", "1/3", "2/3", 0.6456], ["O", "6g", 0.1091, 0.3755, 0.8589]]}}, "values": {"formation_energy_eV_per_atom": -2.819, "energy_above_hull_meV_per_atom": 0, "cohesive_energy_eV_per_atom": 5.69, "band_gap_eV": 1.56, "gap_is_direct": true, "least_direct_gap_eV": 1.56, "density_g_per_cm3": 4.06, "volume_Å3_per_atom": 18.64, "magnetic_order": "ferromagnetic", "kind_of_order_is_decided_in_this_method": false, "net_moment_μB_per_formula_unit": 1.0, "formation_energy_with_spin_orbit_eV_per_atom": -2.819, "band_gap_with_spin_orbit_eV": 1.32, "dimensions_of_bonding": 3, "is_polar": false, "nearest_neighbours_Å": {"P–O": 1.51, "Pa–O": 2.27, "Rb–O": 2.79}, "neighbours": {"Rb": "7 O (1 at 2.79, 3 at 2.99 and 3 at 3.12 Å)", "Pa": "6 O at 2.27 Å [PaO₆ octahedron]", "P": "4 O (1 at 1.51 and 3 at 1.55 Å)", "O1": "1 P at 1.51 Å and 4 Rb (1 at 2.79 and 3 at 3.12 Å)", "O2": "1 P at 1.55 Å, 1 Pa at 2.27 Å and 1 Rb at 2.99 Å"}, "shortest_distances_of_other_pairs_Å": {"Rb–P": 3.45}, "lowest_mixture_of_other_formulas": [{"formula": "Rb5P3O10", "space_group": "C2/c", "share_of_atoms": 0.427, "formation_energy_eV_per_atom": -2.433, "structure_is_by_analogy": true}, {"formula": "RbPa(PO4)2", "space_group": "P-3", "share_of_atoms": 0.405, "formation_energy_eV_per_atom": -2.865, "structure_is_from": "Alexandria"}, {"formula": "Pa2O5", "space_group": "R-3m", "share_of_atoms": 0.151, "formation_energy_eV_per_atom": -3.848, "structure_is_from": "our own calculations"}, {"formula": "RbP11", "space_group": "P2_1/m", "share_of_atoms": 0.017, "formation_energy_eV_per_atom": -0.176, "structure_is_from": "the Materials Project"}], "energy_above_that_mixture_meV_per_atom": -34}, "notes_on_the_results": {"notes": ["The lowest orders that were compared lie within 1 meV per magnetic atom of each other, so in this method the crystal would order only below about 10 K, if at all, unless other pairs of spins couple more strongly.", "Through its 6 O, Pa shares corners with 6 P. Through its 4 O, P shares corners with 3 Pa. That count leaves out Rb.", "The relaxed crystal is itself among the listed phases, one built by analogy with a form of Rb₂ZrP₂O₈.", "The magnetic order is undecided, since the lowest states are too close to rank with confidence.", "The band gap is direct, at L. Both edges of the gap belong to the majority spin. The valence bands are as high at M, to within 0.01 eV. r²SCAN puts the filled 5f levels of protactinium too high and the empty ones too low, so the real gap may be much wider than r²SCAN's, as it was by 1.5 to 2 eV in our tests of three dioxides."]}, "run_times": {"relaxation_and_ground_state": ["The learned potential PET-MAD, first guess at the structure, which DFT may not use (13 atoms): 12 s on 4 vCPUs (AMD EPYC).", "r²SCAN single point, 4 runs: from 7 s (13 atoms, 32 k-points, light settings) to 13 s (26 atoms, 16 k-points, spin-polarised, light settings) on 4 vCPUs, summing to 39 s.", "r²SCAN single point, 4 runs (spin-polarised): from 8 s (26 atoms, 16 k-points, light settings) to 14 s (26 atoms, 98 k-points) on 16 vCPUs (AMD EPYC), summing to 42 s.", "r²SCAN relaxation (13 atoms, 48 k-points, spin-polarised, 7 steps): 13 s on 16 vCPUs (AMD EPYC).", "r²SCAN single point with band energies, 3 runs (13 atoms, 196 k-points, spin-polarised): from 10 s (bands at 30 k-points) to 15 s (bands at 67 k-points) on 16 vCPUs (AMD EPYC), summing to 38 s.", "r²SCAN single point with band energies (13 atoms, 32 k-points, bands at 16 k-points, spin-polarised): 16 s on 4 vCPUs (Intel Xeon).", "r²SCAN+SOC single point with band energies, 2 runs (13 atoms, 32 k-points): 9 s (bands at 16 k-points) and 10 s (with a search for the band edges over many further k-points) on 16 vCPUs (AMD EPYC).", "Together these used 34 vCPU-minutes."]}}